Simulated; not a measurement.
{"formula": "C12H8CoN10", "space_group": "C2/m", "property": "relaxed structure and formation energy", "method": {"name": "r²SCAN+rVV10", "program": "dft", "known_error": "On molecular and organic crystals with hydrogen in our tests, none with a Hubbard U, it put 14 formation energies 0.1 eV per atom below their measured enthalpies, and made volumes 5% too small, on average. Its competing phases and elements may have used one too. Put on one zero, their energies agreed within 0.13 meV per atom in nine of ten, but about one magnetic run in fifty ended in another state."}, "notes": ["A learned potential took the relaxation's first steps, and DFT finished it. No distortion of lower symmetry was looked for, except any that an order of spins or orbitals brings, so the crystal may be unstable against one.", "The hull is built from a list of measured and predicted phases of these elements, in the same method. Most of those were relaxed by a learned potential and then loosely by DFT, which in a few left the potential's cell as it was.", "In our tests the cohesive energies of 22 transition metals missed by 0.4 eV per atom on average, and a compound carries its elements' errors in proportion.", "The formation energy leaves out zero-point energy, which matters with so much hydrogen.", "An organic compound can lie far above the hull and still keep, since its bonds change only over high barriers.", "The groups are judged by their atoms' distances, and leave out bonds to metals.", "A label such as C1 counts that element's sites, in the structure's order.", "The formation energy is relative to ferromagnetic fcc Co (lower in r²SCAN+rVV10 than its usual form), graphite, N₂ molecules and H₂ molecules.", "Our list of phases has no other structure of this formula, so none was compared.", "Without a U, the gap in r²SCAN+rVV10 of a compound with moments on an open d shell can be several times too narrow.", "r²SCAN+rVV10 can choose the wrong magnetic order, or give one to a crystal that really has none."], "caution": "Some of these results are doubtful; see the notes after them.", "structure": {"cell": {"a": 16.27, "b": 7.301, "c": 6.175, "beta": 106.2}, "sites": [["Co", "2a", 0, 0, 0], ["C", "4i", 0.1244, 0, 0.7566], ["C", "4i", 0.2054, 0, 0.7232], ["C", "4i", 0.2576, 0, 0.1212], ["C", "4i", 0.2747, 0, 0.9126], ["C", "8j", 0.0546, 0.3459, 0.3106], ["N", "4i", 0.1131, 0, 0.9631], ["N", "4i", 0.179, 0, 0.146], ["N", "4i", 0.4162, 0, 0.5935], ["N", "8j", 0.0332, 0.201, 0.2366], ["H", "4i", 0.0671, 0, 0.6174], ["H", "4i", 0.2106, 0, 0.5519], ["H", "4i", 0.3087, 0, 0.2777], ["H", "4i", 0.34, 0, 0.9028]], "relaxed_in": "r²SCAN+rVV10", "before_relaxation": {"source": "a measured one from the Crystallography Open Database", "space_group": "C2/m", "cell": {"a": 17.113, "b": 7.341, "c": 6.327, "beta": 107.72}, "sites": [["Co", "2a", 0, 0, 0], ["C", "4i", 0.1295, 0, 0.7555], ["C", "4i", 0.205, 0, 0.7196], ["C", "4i", 0.2595, 0, 0.1064], ["C", "4i", 0.2719, 0, 0.9013], ["C", "8j", 0.0557, 0.3476, 0.3144], ["N", "4i", 0.1207, 0, 0.9561], ["N", "4i", 0.1865, 0, 0.1358], ["N", "4i", 0.416, 0, 0.5891], ["N", "8j", 0.036, 0.2065, 0.2422], ["H", "4i", 0.0826, 0, 0.6331], ["H", "4i", 0.2098, 0, 0.577], ["H", "4i", 0.3054, 0, 0.2316], ["H", "4i", 0.3246, 0, 0.8881]]}}, "values": {"formation_energy_eV_per_atom": 0.179, "energy_above_hull_meV_per_atom": 331, "cohesive_energy_eV_per_atom": 5.12, "band_gap_eV": 1.36, "gap_is_direct": false, "least_direct_gap_eV": 1.4, "density_g_per_cm3": 1.66, "volume_Å3_per_atom": 11.36, "magnetic_order": "ferromagnetic", "kind_of_order_is_decided_in_this_method": true, "net_moment_μB_per_formula_unit": 1.0, "covalent_groups_of_non_metals_per_formula_unit": {"C4H4N2": 2, "C2N3": 2}, "dimensions_of_bonding": 1, "is_polar": false, "nearest_neighbours_Å": {"C–H": 1.08, "C–N": 1.17, "N–N": 1.32, "Co–N": 1.92}, "neighbours": {"Co": "6 N (2 at 1.92 and 4 at 2.04 Å) [CoN₆ octahedron]", "C1 and C3": "1 H at 1.08 to 1.09 Å, 1 N at 1.33 to 1.34 Å and 1 C at 1.39 Å (N–C–C 122 to 124°)", "C2 and C4": "1 H at 1.08 to 1.09 Å and 2 C at 1.38 to 1.39 Å (C–C–C 117°)", "C5": "2 N at 1.17 and 1.30 Å (175° apart)", "N1": "1 N at 1.32 Å, 1 C at 1.34 Å (N–N–C 121°) and 1 Co at 1.92 Å", "N2": "1 N at 1.32 Å and 1 C at 1.33 Å (N–N–C 119°)", "N3": "2 C at 1.30 Å (120° apart)", "N4": "1 C at 1.17 Å and 1 Co at 2.04 Å (C–N–Co 158°)", "H1, H2, H3 and H4": "1 C at 1.08 to 1.09 Å"}, "lowest_mixture_of_other_formulas": [{"formula": "C3H6N6", "space_group": "P2_1/c", "share_of_atoms": 0.645, "formation_energy_eV_per_atom": -0.23}, {"formula": "C", "share_of_atoms": 0.258}, {"formula": "N2", "space_group": "P4_2/mnm", "share_of_atoms": 0.065, "formation_energy_eV_per_atom": -0.047, "structure_is_from": "the Materials Project"}, {"formula": "Co", "share_of_atoms": 0.032}], "energy_above_that_mixture_meV_per_atom": 331}, "measured": ["Measured at an unlisted temperature: a = 17.113 Å, b = 7.341 Å, c = 6.327 Å and β = 107.72° (Dalton transactions, 2011; COD 7014442). The relaxed volume is 7.0% smaller. In the measured cell, the relaxed fractional coordinates put every atom but H within 0.16 Å of its measured place, and every H within 0.28 Å. A measured place of H is often rough, above all where it was found with X-rays, which hardly see H and put it too near the atom that it is bonded to. One Co atom's 6 nearest N in the measured crystal lie at a mean of 2.13 Å, and in the relaxed one the same atoms lie at a mean of 2.00 Å. Either the calculation or the measurement may be at fault, since published coordinates are often much less sure than the cell.", "Measured: volume 12.21 Å³/atom (293 K, diffraction)."], "notes_on_the_results": {"notes": ["Its volume ends 7% smaller than in the measured structure from which it began. The calculation leaves out thermal and zero-point expansion.", "An atom of Co has a shortest bond of 1.92 Å, against 2.11 in the starting structure. So it may have ended in a lower spin state than the real crystal's, and then the structure, moments and gap aren't the real one's.", "The strongest bonds, judged by their lengths, form chains, and the shortest contact between those is N–H at 2.23 Å. Between atoms other than H it is N–N at 3.24 Å.", "Without a learned potential's first steps, DFT ends in a similar structure, which isn't clearly lower.", "The band gap runs from the top of the valence bands at the zone-boundary point k = (0.5, 0.5, 0) in the majority spin to the bottom of the conduction bands at Γ in the other. The least direct gap within one spin lies at Γ. Here k is in the reciprocal axes of the conventional cell."]}, "run_times": {"relaxation_and_ground_state": ["The learned potential PET-OMat, first guess at the structure, which DFT may not use (31 atoms): 14 s on 4 vCPUs (Intel Xeon).", "r²SCAN+rVV10 single point, 24 runs (spin-polarised): from 6 s (31 atoms, 32 k-points, light settings) to 26 s (124 atoms, 9 k-points, light settings) on 16 vCPUs (AMD EPYC), summing to 4.7 min.", "r²SCAN+rVV10 single point, 2 runs (31 atoms, light settings): 10 s (16 k-points) and 12 s (24 k-points) on 4 vCPUs (AMD EPYC).", "r²SCAN+rVV10 relaxation, 14 runs (spin-polarised): from 15 s (31 atoms, 60 k-points, 2 steps) to 81 s (62 atoms, 30 k-points, 13 steps) on 16 vCPUs (AMD EPYC), summing to 8.5 min.", "r²SCAN+rVV10 single point with band energies, 2 runs (31 atoms, 120 k-points, spin-polarised): 21 s (bands at 17 k-points) and 31 s (bands at 69 k-points) on 16 vCPUs (AMD EPYC).", "Together these used 3.8 vCPU-hours."]}}